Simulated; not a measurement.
{"material": "amorphous SiO₂/largely crystalline HfO₂ with an oxide layer of 50% In and 50% Th", "family": "dipole layers between amorphous silica and largely crystalline hafnia", "design": {"dopant": "Th", "codopant": "In", "share": 50}, "added_cations_1e14_per_cm2": {"In": 3.63, "Th": 3.63}, "method": "Learned potentials made this structure. NEP89 quenched the two films, and PET-MAD relaxed them, and then, with every mass set to 25 u, melted the middle of the stack at 5000 K, held it at 3200 K for 4.5 ps, cooled it to 1400 K in 9 ps and then to 100 K, and relaxed it. r²SCAN at 500 eV (PAW, Γ point, dipole correction) then relaxed it for up to 12 steps, towards 0.12 eV/Å. Atoms tagged 0 stayed where the potentials put them, and those tagged 2 moved as one body. The undoped stacks' and crystalline oxides' values were calculated beforehand in the DFT code, with the same PAW files. A threshold shift is the vacuum step of a blank, which is the same stack with a layer of HfO₂, less this stack's.", "check_against_measurements": "This method missed its check: for six elements, differences between mean shifts were 0.32 V off, where 0.25 was allowed and predicting no change gives 0.44. That supports a large change's direction, and not its size. The other quantities are unchecked. No measured shift was compared for In. No measured shift was compared for Th.", "limits": "There is no silicon channel, gate metal or fixed charge, and the layer was put at the interface by hand. The potentials have no explicit long-range electrostatics. PET-MAD's energies favour large dipoles more than r²SCAN's do, so it probably exaggerates differences between layers. The slab's free faces can set its gap. The melt's height is fixed by an assumed volume for each oxide, which the added thickness mostly repeats.", "note": "This is one small glass. Its step scatters from glass to glass by 0.6 to 1.2 V, depending on the layer, so only the mean of many is a prediction. A state's shares are as the DFT code divides it among the atoms, and another division would give other shares.", "zero_of_the_shifts": "The blank only adds HfO₂ to HfO₂, which should shift nothing, yet its vacuum step lies 0.26 ± 0.05 V from that of the stack with no layer, for an unknown cause. So the zero of these shifts is unsure by about that much, and those from the blank were mostly more negative than the measured ones. This layer's mean shift is negative from the blank and positive from the stack with no layer, so the calculation doesn't show which way it moves a threshold.", "threshold_shift_of_all_cells_V": {"mean": -0.2, "standard_error": 0.065, "cells": 126, "mean_from_the_stack_with_no_layer": 0.063}, "r2SCAN": {"vacuum_step_hafnia_less_silica_eV": -1.738, "slab_gap_eV": 3.609, "highest_filled_state_shares": {"O": 0.94, "Si": 0.01, "Hf": 0.02, "Th": 0.02, "In": 0.01}, "lowest_empty_state_shares": {"O": 0.54, "Si": 0.01, "Hf": 0.07, "Th": 0.04, "In": 0.34}, "threshold_shift_V": 0.094, "largest_force_left_eV_per_angstrom": 0.482, "dopants": {"In": {"effective_coordination_number": 4.8, "oxygen_bond_angstrom": 2.136, "share_of_its_oxygens_on_Si": 0.35, "share_of_its_oxygens_on_Hf": 0.65}, "Th": {"effective_coordination_number": 5.45, "oxygen_bond_angstrom": 2.34, "share_of_its_oxygens_on_Si": 0.43, "share_of_its_oxygens_on_Hf": 0.52}}, "Si_O_Si_bridges": 40, "oxygens_on_one_Si": 16, "O_O_bonds": 0}, "structure_from_the_learned_potentials": {"cell_angstrom": [10.5, 10.5, 30.0], "elements": "O O O O O O Si Si Si O O O Si O Si Si Si Si O O O O O Si O O O Si O O Si O O O Si O O O Si O O Si O O O O O Si Si O Si O O O O O Si O O Si O Si O Si Si Si O O Si O O O O Hf Hf O Hf Hf O O Hf O O O Hf O O O O O O O Hf O Hf O O O O O Hf Hf O O O Hf Hf Hf O Hf O Hf O O O Hf O Hf O O O O O Hf O O O O O Hf O O Hf O Hf O O O Hf O O Hf Hf O O O Th O Th O O In O Th O In O In O O O O O Th O In", "tags": "1100110000001101000110000111010110110110110000010000101110000101010101111222211212222121212221212122212221121111211212122121111222121111111122121111111111111111111111", "positions_angstrom": [[4.553, 8.634, 15.534], [2.363, 3.859, 15.902], [2.245, 6.961, 6.258], [9.739, 0.756, 5.471], [1.284, 0.906, 11.457], [7.26, 9.763, 10.232], [4.377, 3.445, 7.039], [8.325, 4.834, 6.82], [2.793, 5.748, 7.186], [3.972, 4.904, 6.407], [1.731, 2.239, 9.109], [9.006, 8.667, 5.799], [3.844, 3.961, 11.94], [4.792, 10.443, 10.747], [6.05, 4.673, 9.047], [9.841, 8.556, 13.792], [5.438, 9.182, 6.876], [8.047, 7.608, 6.596], [8.058, 1.578, 7.242], [0.416, 9.152, 12.754], [3.964, 7.922, 10.531], [2.16, 9.079, 8.008], [0.265, 2.458, 7.048], [9.608, 6.411, 8.83], [4.755, 3.789, 8.6], [6.971, 4.097, 10.219], [5.516, 8.528, 12.512], [1.347, 9.813, 11.625], [3.973, 8.956, 6.2], [9.863, 1.904, 13.557], [6.451, 1.424, 7.12], [5.417, 3.598, 12.172], [1.608, 1.321, 16.86], [10.213, 9.863, 7.678], [9.814, 3.282, 12.676], [0.28, 3.211, 11.329], [1.187, 9.284, 5.601], [5.638, 6.166, 9.596], [0.873, 0.092, 17.541], [9.506, 5.06, 7.932], [9.149, 6.369, 10.366], [3.662, 4.175, 14.935], [5.422, 9.258, 8.519], [1.712, 4.614, 7.658], [3.032, 2.526, 6.926], [6.487, 8.022, 6.469], [5.645, 2.652, 6.408], [4.049, 6.462, 9.95], [9.346, 2.083, 6.382], [3.34, 6.514, 8.499], [2.411, 8.58, 6.473], [6.914, 4.845, 7.666], [9.521, 9.745, 14.886], [8.411, 7.38, 8.205], [0.762, 9.31, 10.19], [8.215, 3.478, 12.354], [1.541, 2.323, 10.75], [0.404, 7.352, 8.602], [8.251, 6.157, 5.883], [1.647, 2.975, 7.68], [6.047, 0.08, 6.316], [4.32, 9.111, 11.591], [5.942, 1.275, 8.653], [6.892, 4.265, 11.855], [10.173, 9.781, 6.057], [5.925, 10.392, 9.579], [8.738, 3.546, 5.898], [3.164, 3.975, 13.407], [0.667, 8.96, 8.622], [6.803, 4.822, 15.992], [2.842, 9.458, 12.154], [3.011, 2.837, 11.168], [4.744, 3.067, 15.523], [2.06, 4.462, 22.996], [9.057, 4.456, 23.002], [0.308, 0.32, 22.705], [0.314, 7.045, 24.098], [7.32, 2.853, 20.286], [5.524, 9.591, 20.89], [7.311, 5.571, 22.718], [8.803, 0.068, 18.999], [7.311, 0.322, 22.712], [5.563, 5.902, 24.529], [0.293, 3.042, 22.514], [3.81, 1.792, 24.098], [8.984, 9.315, 20.834], [2.058, 0.652, 24.515], [5.069, 3.491, 18.145], [5.557, 3.09, 24.482], [2.05, 9.526, 20.958], [2.068, 8.345, 24.461], [3.827, 8.294, 22.509], [0.305, 1.794, 24.097], [10.294, 7.322, 14.809], [3.818, 7.048, 24.097], [2.032, 4.147, 20.885], [9.064, 8.343, 24.475], [7.553, 6.562, 19.398], [2.064, 5.906, 24.521], [2.052, 3.092, 24.464], [5.564, 9.707, 22.993], [1.787, 5.613, 19.049], [9.06, 0.647, 24.522], [3.813, 0.322, 22.703], [5.568, 8.344, 24.472], [9.101, 5.335, 19.011], [5.507, 0.336, 19.052], [5.563, 4.456, 23.005], [0.017, 6.472, 19.981], [3.978, 3.343, 20.335], [0.528, 0.23, 19.198], [9.163, 1.288, 15.283], [5.555, 0.647, 24.52], [3.703, 5.142, 19.358], [5.083, 6.702, 17.394], [7.308, 1.794, 24.104], [2.794, 2.16, 19.256], [9.059, 9.706, 22.995], [7.442, 4.094, 18.593], [9.066, 5.9, 24.526], [3.818, 3.043, 22.516], [8.505, 8.139, 12.989], [3.815, 5.569, 22.713], [0.393, 8.47, 20.218], [6.824, 5.78, 12.447], [5.79, 4.323, 20.805], [9.143, 3.097, 16.149], [9.051, 3.09, 24.48], [7.306, 3.04, 22.519], [2.062, 9.711, 22.989], [8.996, 4.131, 20.766], [0.31, 5.568, 22.712], [5.675, 5.536, 18.83], [5.453, 1.803, 20.417], [6.577, 3.036, 16.742], [8.966, 1.535, 20.407], [5.296, 7.099, 20.266], [1.894, 6.265, 17.195], [3.759, 8.449, 20.404], [7.043, 9.481, 18.861], [0.308, 8.293, 22.512], [7.316, 7.047, 24.104], [7.061, 8.173, 20.424], [7.317, 8.292, 22.514], [0.355, 4.132, 18.598], [5.03, 0.915, 17.175], [0.57, 2.471, 20.228], [9.736, 0.379, 17.146], [0.178, 4.858, 15.744], [10.326, 4.475, 13.651], [4.168, 5.7, 14.959], [6.012, 10.025, 15.884], [2.217, 7.506, 19.563], [6.064, 6.732, 15.058], [7.346, 8.379, 16.019], [3.372, 2.334, 17.132], [1.407, 9.134, 17.131], [3.244, 7.971, 17.051], [7.275, 1.493, 18.535], [4.077, 9.383, 18.67], [7.171, 1.249, 15.529], [9.392, 6.069, 17.155], [3.638, 5.338, 11.053], [7.441, 7.69, 11.152], [9.622, 8.643, 18.572], [9.447, 8.183, 16.563]]}, "structure_after_r2SCAN": {"cell_angstrom": [10.5, 10.5, 30.0], "elements": "O O O O O O Si Si Si O O O Si O Si Si Si Si O O O O O Si O O O Si O O Si O O O Si O O O Si O O Si O O O O O Si Si O Si O O O O O Si O O Si O Si O Si Si Si O O Si O O O O Hf Hf O Hf Hf O O Hf O O O Hf O O O O O O O Hf O Hf O O O O O Hf Hf O O O Hf Hf Hf O Hf O Hf O O O Hf O Hf O O O O O Hf O O O O O Hf O O Hf O Hf O O O Hf O O Hf Hf O O O Th O Th O O In O Th O In O In O O O O O Th O In", "tags": "1100110000001101000110000111010110110110110000010000101110000101010101111222211212222121212221212122212221121111211212122121111222121111111122121111111111111111111111", "positions_angstrom": [[4.217, 9.504, 15.153], [2.237, 4.663, 15.702], [2.245, 6.961, 6.258], [9.739, 0.756, 5.471], [1.202, 1.08, 11.428], [7.245, 9.829, 10.216], [4.377, 3.445, 7.039], [8.325, 4.834, 6.82], [2.793, 5.748, 7.186], [3.972, 4.904, 6.407], [1.731, 2.239, 9.109], [9.006, 8.667, 5.799], [3.855, 4.05, 11.897], [4.75, 10.497, 10.716], [6.05, 4.673, 9.047], [9.574, 9.094, 13.651], [5.438, 9.182, 6.876], [8.047, 7.608, 6.596], [8.058, 1.578, 7.242], [0.268, 9.482, 12.679], [4.028, 7.962, 10.522], [2.16, 9.079, 8.008], [0.265, 2.458, 7.048], [9.608, 6.411, 8.83], [4.755, 3.789, 8.6], [6.953, 4.088, 10.218], [5.374, 8.662, 12.576], [1.274, 9.993, 11.556], [3.973, 8.956, 6.2], [10.138, 2.541, 13.639], [6.451, 1.424, 7.12], [5.423, 3.704, 12.212], [1.395, 2.239, 16.652], [10.213, 9.863, 7.678], [9.914, 3.764, 12.581], [0.378, 3.504, 11.256], [1.187, 9.284, 5.601], [5.673, 6.2, 9.531], [0.69, 0.949, 17.232], [9.506, 5.06, 7.932], [9.152, 6.359, 10.362], [3.514, 4.872, 14.684], [5.422, 9.258, 8.519], [1.712, 4.614, 7.658], [3.032, 2.526, 6.926], [6.487, 8.022, 6.469], [5.645, 2.652, 6.408], [4.094, 6.514, 9.907], [9.346, 2.083, 6.382], [3.34, 6.514, 8.499], [2.411, 8.58, 6.473], [6.914, 4.845, 7.666], [9.168, 10.375, 14.602], [8.411, 7.38, 8.205], [0.706, 9.404, 10.157], [8.26, 3.656, 12.344], [1.557, 2.471, 10.73], [0.404, 7.352, 8.602], [8.251, 6.157, 5.883], [1.647, 2.975, 7.68], [6.047, 0.08, 6.316], [4.235, 9.195, 11.563], [5.942, 1.275, 8.653], [6.887, 4.364, 11.833], [10.173, 9.781, 6.057], [5.899, 10.416, 9.565], [8.738, 3.546, 5.898], [3.057, 4.252, 13.264], [0.667, 8.96, 8.622], [6.374, 5.832, 16.202], [2.741, 9.537, 12.064], [3.064, 2.873, 11.157], [4.668, 3.907, 15.341], [1.9, 5.335, 22.649], [8.898, 5.329, 22.655], [0.149, 1.194, 22.357], [0.154, 7.919, 23.75], [7.137, 3.705, 19.99], [5.349, 10.426, 20.56], [7.152, 6.444, 22.37], [8.607, 0.915, 18.69], [7.152, 1.195, 22.364], [5.403, 6.775, 24.181], [0.133, 3.916, 22.166], [3.65, 2.666, 23.75], [8.82, 10.195, 20.5], [1.899, 1.526, 24.167], [4.917, 4.264, 17.978], [5.397, 3.963, 24.134], [1.887, 10.37, 20.623], [1.909, 9.219, 24.113], [3.668, 9.168, 22.162], [0.145, 2.667, 23.749], [10.043, 7.944, 14.728], [3.658, 7.921, 23.749], [1.876, 5.037, 20.531], [8.904, 9.216, 24.127], [7.358, 7.423, 18.963], [1.904, 6.779, 24.173], [1.892, 3.966, 24.116], [5.404, 10.581, 22.645], [1.606, 6.475, 18.7], [8.9, 1.521, 24.175], [3.653, 1.195, 22.355], [5.408, 9.217, 24.125], [8.911, 6.168, 18.768], [5.319, 1.202, 18.768], [5.403, 5.33, 22.658], [-0.157, 7.351, 19.655], [3.852, 4.245, 19.978], [0.337, 1.023, 18.886], [8.9, 1.969, 15.026], [5.395, 1.52, 24.173], [3.526, 6.008, 18.935], [4.643, 7.633, 17.035], [7.148, 2.667, 23.757], [2.652, 2.944, 19.037], [8.899, 10.58, 22.648], [7.349, 4.867, 18.334], [8.907, 6.773, 24.179], [3.658, 3.916, 22.168], [8.305, 8.501, 12.853], [3.656, 6.443, 22.365], [0.223, 9.343, 19.883], [6.806, 5.916, 12.28], [5.632, 5.221, 20.462], [8.594, 3.848, 15.84], [8.891, 3.964, 24.133], [7.146, 3.914, 22.172], [1.902, 10.585, 22.642], [8.834, 5.012, 20.498], [0.15, 6.442, 22.364], [5.494, 6.371, 18.288], [5.312, 2.656, 20.159], [6.518, 3.832, 16.501], [8.826, 2.423, 20.041], [5.121, 7.951, 19.828], [1.581, 7.083, 16.84], [3.591, 9.282, 20.039], [6.855, 10.337, 18.561], [0.148, 9.166, 22.164], [7.156, 7.921, 23.756], [6.859, 8.988, 20.066], [7.158, 9.165, 22.167], [0.168, 4.96, 18.276], [4.834, 1.745, 16.889], [0.441, 3.311, 19.89], [9.549, 1.249, 16.836], [0.047, 5.625, 15.497], [10.233, 5.145, 13.381], [3.869, 6.413, 14.469], [5.679, 10.86, 15.542], [2.035, 8.38, 19.161], [5.68, 7.583, 14.807], [6.984, 9.187, 15.821], [3.23, 3.142, 16.91], [1.21, 10.023, 16.76], [2.929, 8.858, 16.712], [7.082, 2.328, 18.206], [3.869, 10.293, 18.368], [6.907, 1.967, 15.152], [9.147, 6.764, 16.862], [3.688, 5.374, 10.96], [7.44, 7.731, 11.008], [9.416, 9.488, 18.242], [8.987, 8.847, 16.361]]}, "run_times": ["melt and quench of 2 cells with the learned potential PET-MAD, 64 runs (166 atoms): 2,127 to 7,478 s each on 4 vCPUs (AMD EPYC, Intel Xeon).", "r²SCAN relaxation, 128 runs (166 atoms): 109 to 1,569 s each on 16 vCPUs (AMD EPYC, Intel Xeon).", "HSE06 single point, 4 runs (166 atoms): 486 to 1,029 s each on 16 vCPUs (AMD EPYC, Intel Xeon)."]}